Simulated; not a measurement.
{"formula": "Ba2VS4", "space_group": "I4/mmm", "property": "relaxed structure and formation energy", "method": {"name": "r²SCAN", "program": "dft", "known_error": "On magnetic metals in our tests, it missed measured formation enthalpies by 0.08 eV per atom and volumes by 2% on average. Its competing phases and elements may have used any of our builds. Put on one zero, their energies agreed within 0.13 meV per atom in nine of ten, but about one magnetic run in fifty ended in another state."}, "notes": ["A learned potential took the relaxation's first steps, and DFT finished it. No distortion of lower symmetry was looked for, except any that an order of spins or orbitals brings, so the crystal may be unstable against one.", "The hull is built from a list of measured and predicted phases of these elements, in the same method. Most of those were relaxed by a learned potential and then loosely by DFT, which in a few left the potential's cell as it was.", "In our tests the cohesive energies of 22 transition metals missed by 0.4 eV per atom on average, and a compound carries its elements' errors in proportion.", "The states at the Fermi level are averaged over about 0.1 eV.", "A label such as S1 counts that element's sites, in the structure's order.", "The formation energy is relative to bcc Ba, bcc V and orthorhombic S₈.", "Without a U, r²SCAN can turn an insulating sulfide or selenide with moments into a metal, as r²SCAN did GaV₄S₈ in our tests, though most such metals had no gap in HSE06 either.", "r²SCAN can give a metal moments that are too large, or that the real one lacks, and can choose the wrong order."], "caution": "Some of these results are doubtful; see the notes after them.", "structure": {"cell": {"a": 4.648, "c": 15.967}, "sites": [["Ba", "4e", 0, 0, 0.3549], ["V", "2a", 0, 0, 0], ["S", "4c", 0, 0.5, 0], ["S", "4e", 0, 0, 0.1588]], "relaxed_in": "r²SCAN", "before_relaxation": {"source": "a calculated one from the Alexandria database", "space_group": "I4/mmm", "cell": {"a": 4.671, "c": 15.991}, "sites": [["Ba", "4e", 0, 0, 0.3557], ["V", "2a", 0, 0, 0], ["S", "4c", 0, 0.5, 0], ["S", "4e", 0, 0, 0.1581]]}}, "values": {"formation_energy_eV_per_atom": -1.823, "energy_above_hull_meV_per_atom": 89, "cohesive_energy_eV_per_atom": 4.76, "band_gap_eV": 0.0, "states_at_fermi_level_per_eV_per_atom": 0.36, "unenhanced_sommerfeld_coefficient_mJ_per_K2_per_mol_of_atoms": 0.86, "density_g_per_cm3": 4.37, "volume_Å3_per_atom": 24.64, "magnetic_order": "ferromagnetic", "kind_of_order_is_decided_in_this_method": false, "net_moment_μB_per_formula_unit": 1.0, "dimensions_of_bonding": 3, "is_polar": false, "nearest_neighbours_Å": {"V–S": 2.32, "Ba–S": 3.13}, "neighbours": {"Ba": "9 S (1 at 3.13, 4 at 3.28 and 4 at 3.29 Å)", "V": "6 S (4 at 2.32 and 2 at 2.53 Å) [VS₆ octahedron]", "S1": "2 V at 2.32 Å (180° apart) and 4 Ba at 3.28 Å", "S2": "1 V at 2.53 Å and 5 Ba (1 at 3.13 and 4 at 3.29 Å)"}, "lowest_mixture_of_other_formulas": [{"formula": "Ba3V2S7", "space_group": "P6_3", "share_of_atoms": 0.857, "formation_energy_eV_per_atom": -1.826, "structure_is_by_analogy": true}, {"formula": "BaS", "space_group": "Fm-3m", "share_of_atoms": 0.143, "formation_energy_eV_per_atom": -2.428, "structure_is_from": "the Materials Project"}], "energy_above_that_mixture_meV_per_atom": 89}, "notes_on_the_results": {"notes": ["Through its 9 S, Ba shares faces with 5 Ba and 4 V, edges with 4 Ba, and corners with 8 Ba and 1 V. Through its 6 S, V shares faces with 8 Ba, and corners with 2 Ba and 4 V (V–S–V 180°).", "Another structure of this formula, one from Alexandria in space group P2_1/m, lies 70 meV per atom below the crystal. That structure has a formation energy of −1.894 eV per atom and 27.8 Å³ per atom, and is listed with 14 atoms in its primitive cell. On its own mesh of k-points, that structure's gap is zero in r²SCAN (a full calculation may find another magnetic order, and a gap that differs by about 1 eV).", "The magnetic order is undecided, since the lowest states are too close to rank with confidence.", "The V ions lie on a symmetry axis and, by a rough count from the net moment, may have their d level partly filled. Uniform strains that split it led to no clearly lower state, but no run started from a Jahn–Teller distortion that alternates from ion to ion. So r²SCAN could have missed a gap that needs such a distortion, or an order of the orbitals or charges."]}, "run_times": {"relaxation_and_ground_state": ["The learned potential PET-OMat, first guess at the structure, which DFT may not use (7 atoms): 10 s on 4 vCPUs (Intel Xeon).", "r²SCAN single point, 12 runs: from 6 s (7 atoms, 128 k-points, spin-polarised, light settings) to 27 s (7 atoms, 576 k-points, spin-polarised) on 4 vCPUs, summing to 2.7 min.", "r²SCAN single point, 7 runs (spin-polarised): from 6 s (14 atoms, 64 k-points, light settings) to 51 s (28 atoms, 144 k-points, light settings) on 16 vCPUs, summing to 2.9 min.", "r²SCAN relaxation, 2 runs (spin-polarised): 10 s (7 atoms, 243 k-points, 5 steps) and 43 s (28 atoms, 60 k-points, 6 steps) on 16 vCPUs (Intel Xeon).", "r²SCAN single point with band energies (7 atoms, 576 k-points, bands at 128 k-points, spin-polarised): 9 s on 16 vCPUs (AMD EPYC).", "r²SCAN single point with band energies (7 atoms, 576 k-points, bands at 21 k-points, spin-polarised): 31 s on 4 vCPUs (AMD EPYC).", "Together these used 76 vCPU-minutes."]}}